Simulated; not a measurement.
{"formula": "CuInZrTe2Se", "space_group": "Cmcm", "property": "a calculation that gave no result", "of": {"calculation": "G₀W₀", "settings": {"start": "HSE06"}}, "method": {"name": "G₀W₀, for the crystal as relaxed in r²SCAN+rVV10", "program": "dft"}, "notes": ["The remaining notes are on the crystal's structure and ground state.", "The ground state's two gaps alone don't show whether spin–orbit coupling has inverted the bands.", "r²SCAN+rVV10 puts Cu's and Ag's filled d levels too high, so such a compound's gap is typically 0.6 to 1.1 eV too narrow, and can close."], "caution": "Some of these results are doubtful; see the notes after them.", "structure": {"cell": {"a": 3.981, "b": 14.814, "c": 10.257}, "sites": [["Cu", "4c", 0, 0.4701, 0.25], ["In", "4c", 0, 0.7334, 0.25], ["Zr", "4a", 0, 0, 0], ["Te", "8f", 0, 0.361, 0.0542], ["Se", "4c", 0, 0.0653, 0.25]], "relaxed_in": "r²SCAN+rVV10", "starting_structure": "a calculated one from the Open Quantum Materials Database"}, "ground_state": {"method": "r²SCAN+rVV10", "program": "dft", "energy_above_hull_meV_per_atom": 61, "magnetic_order": "none"}, "notes_on_the_results": {"notes": ["Those differ slightly, which adds to the error of any difference between the runs, and can by itself fail a check.", "The basis couldn't be extrapolated, since the starting functional has too narrow a gap, or doesn't converge, on the coarser k-meshes to which we limit that step. It counts as no value, but on 48 k-points and with nothing extrapolated, the gap was 0.14 eV at the start and 0.14 in G₀W₀."]}, "run_times": {"this_calculation": ["G₀W₀@HSE06 quasiparticle energies with their ground state (12 atoms, 24 k-points, 779 bands, 100 eV screening cutoff): 61 s on 16 vCPUs (Intel Xeon).", "G₀W₀@HSE06 quasiparticle energies with their ground state (12 atoms, 48 k-points, 779 bands, 100 eV screening cutoff): 2.0 min on 60 vCPUs (Intel Xeon).", "G₀W₀@HSE06 quasiparticle energies with their ground state (12 atoms, 4 k-points, 839 bands, 105 eV screening cutoff): 12 min on 16 vCPUs (Intel Xeon).", "Together these used 5.4 vCPU-hours."]}}